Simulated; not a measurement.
{"formula": "MgS2O7", "space_group": "P-1", "property": "point defect", "of": {"defect": "interstitial H"}, "method": {"name": "HSE06 supercell at one k-point, with the atoms held where r²SCAN left them after a search in PBEsol, and corrected for its size", "program": "VASP 6.6.1, with our DFT code for the band gap and the permittivities, and pydefect 0.10.1 for the correction", "known_error": "Hydrogen's levels were 0.09 eV from measured ones on average in eight semiconductors, though in wide gaps it came out deep where a shallow state is also seen; it binds localised holes less deeply than our study in r²SCAN, by up to 2 eV in the widest gaps."}, "notes": ["Charges from +1 to −1 were calculated, in a supercell of 60 atoms whose images lie 9.6 Å apart. There, at one mean-value k-point, away from Γ, VASP relaxed eleven defect structures with PBEsol, and then, with r²SCAN, the best at each charge that the defect held. A relaxation stops, often at its first step in the second functional, once it is predicted to gain under 4 meV more in the first or 8 meV in the second, and that gain is counted. One that runs out of steps may have up to 50 meV left. The size correction (after Kumagai and Oba) uses a static permittivity of 3.8 to 5.1 by axis.", "Only its likeliest places were calculated, so a lower one may have been missed. Only the nearest neighbours are listed, so longer bonds may be left out.", "The remaining notes are on the crystal's structure and ground state.", "The gap in r²SCAN is typically 20 to 30% too narrow, by our tests."], "caution": "Some of these results are doubtful; see the notes after them.", "structure": {"cell": {"a": 4.912, "b": 6.978, "c": 8.241, "alpha": 92.39, "beta": 94.72, "gamma": 105.92}, "sites": [["Mg", "1a", 0, 0, 0], ["Mg", "1h", 0.5, 0.5, 0.5], ["S", "2i", 0.0032, 0.6427, 0.2661], ["S", "2i", 0.3689, 0.7506, 0.811], ["O", "2i", 0.0885, 0.8072, 0.1643], ["O", "2i", 0.1597, 0.3208, 0.6034], ["O", "2i", 0.159, 0.8596, 0.8199], ["O", "2i", 0.2175, 0.5245, 0.8624], ["O", "2i", 0.2308, 0.5571, 0.3155], ["O", "2i", 0.3969, 0.1894, 0.0633], ["O", "2i", 0.4464, 0.7294, 0.6469]], "relaxed_in": "r²SCAN", "starting_structure": "a calculated one from the Materials Project"}, "values": {"host_band_gap_eV": 7.86, "stable_charges": [1, -1], "transition_levels": [{"charges": "+1/-1", "above_valence_band_eV": 3.4, "below_conduction_band_eV": 4.47}]}, "ground_state": {"method": "r²SCAN", "program": "our DFT code", "energy_above_hull_meV_per_atom": 0, "magnetic_order": "none"}, "notes_on_the_results": {"notes": ["VASP then ran HSE06 on three of the defect's structures and on the perfect cell, with the atoms held. Those are the states that were stable in r²SCAN or might become so, and the hybrid hasn't tested any other charge. The valence-band top is the perfect cell's highest level, moved by r²SCAN's step from its k-point to the true top, and the gap of 7.9 eV is HSE06's by our DFT code.", "As the Fermi level rises through the gap, the defect's charge goes from +1 to −1. (+1/−1) lies 3.40 eV above the valence-band top and 4.47 eV below the conduction-band bottom. It takes more than one electron at once (negative U), and there the charge 0 lies 1.14 eV higher.", "Counting from the valence-band top, the study from r²SCAN's energies, in the same gap, has (+1/0) unsettled at 3.08 eV; (0/−1) at 3.62 eV. That study's energy at a charge of 0 isn't plain r²SCAN's, whose self-interaction tends to spread a carrier. The trapped hole's energy is taken from its orbital, as calculated in the same structure without that carrier.", "At a charge of +1, it has 1 O at 1.00 Å. At a charge of −1, it has 1 S at 1.35 Å, and one S atom has moved 1.0 Å towards it.", "With self-interaction taken out, the study in r²SCAN traps a hole 3.62 eV from the valence-band top, at a charge of 0. Methods can differ by half an eV or more on such a carrier, even on one structure.", "HSE06 often makes so wide a gap too narrow, by a few tenths of an eV or, in the widest, by over 2 eV, so levels may lie further from one edge or both than is given, and one just inside the true gap may be missed."]}, "run_times": {"this_property": ["Our DFT code, r²SCAN single point (20 atoms, 40 k-points): 12 s on 4 vCPUs (Intel Xeon 6975P-C).", "Our DFT code, HSE06 single point (20 atoms, 24 k-points): 55 s on 16 vCPUs (Intel Xeon).", "Our DFT code, r²SCAN single point with band energies (20 atoms, 72 k-points, bands at 4 k-points): 14 s on 4 vCPUs (AMD EPYC 9R45).", "Our DFT code, r²SCAN DFPT Γ-point phonons, permittivity and Born charges with their ground state (20 atoms, 40 k-points, further k-points of its own for the field's response): 4 s on one H100 GPU.", "pydefect, finite-size charge corrections, 20 runs: 1 to 2 s each on 4 vCPUs, summing to 39 s.", "Its runs, timed or not, include those on the perfect crystal, and the semilocal search for the defect's structures."]}}